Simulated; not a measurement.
{"formula": "CaScIn", "space_group": "P6_3/mmc", "property": "electric field gradients and quadrupole couplings", "method": {"name": "r²SCAN", "program": "dft", "known_error": "In our tests on 74 crystals, 83 quadrupole couplings of various elements lay typically 10% from the measured ones, and within 25% four times in five, though small ones can be far off."}, "notes": ["The gradients are for atoms at rest. Vzz is the tensor's principal value of largest size. A coupling is the size of eQVzz/h, for the isotope's tabulated quadrupole moment Q (Stone, IAEA, INDC(NDS)-0833, 2021).", "Spin–orbit coupling is left out, which can move the gradients at and beside In. In our tests it moved some heavy elements' by next to nothing, and Bi's in Bi₂Se₃ by over half."], "caution": "Some of these results are doubtful; see the notes after them.", "values": {"sites": {"Ca": {"Vzz_1e21_V_per_m2": -0.4, "asymmetry": 0.0, "isotope": "43Ca", "quadrupole_coupling_size_MHz": 0.399, "highest_NQR_line_MHz": 0.086}, "Sc": {"Vzz_1e21_V_per_m2": 1.28, "asymmetry": 0.0, "isotope": "45Sc", "quadrupole_coupling_size_MHz": 6.8, "highest_NQR_line_MHz": 1.46}, "In": {"Vzz_1e21_V_per_m2": 7.75, "asymmetry": 0.0, "Vzz_axis": "along c", "isotope": "115In", "quadrupole_coupling_size_MHz": 145, "highest_NQR_line_MHz": 24.1}}}, "structure": {"cell": {"a": 5.185, "c": 6.848}, "sites": [["Ca", "2a", 0, 0, 0], ["Sc", "2c", "1/3", "2/3", 0.25], ["In", "2d", "1/3", "2/3", 0.75]], "relaxed_in": "r²SCAN", "starting_structure": "a calculated one from the Alexandria database"}, "ground_state": {"method": "r²SCAN", "program": "dft", "energy_above_hull_meV_per_atom": 55, "magnetic_order": "none"}, "notes_on_the_results": {"notes": ["By Löwdin's projections, In's p orbital along the axis of Vzz holds 0.95 electrons, and the two across it 1.05 each on average. These counts move charge from anions to cations, so they compare only between sites with like neighbours, and to about 0.03 electron. In our tests an imbalance of under 0.2 electron followed the gradient poorly.", "At Ca and Sc, a coarser mesh of k-points may change the gradient by up to a quarter, or by 0.04 × 10²¹ V/m² where it is small."]}, "run_times": {"this_property": ["r²SCAN single point with electric field gradients (6 atoms, 3,072 k-points): 10 s on 16 vCPUs (AMD EPYC).", "r²SCAN single point with electric field gradients (6 atoms, 1,440 k-points): 12 s on 4 vCPUs (AMD EPYC).", "r²SCAN single point (6 atoms, 800 k-points): 13 s on 4 vCPUs (AMD EPYC).", "Together these used 4.3 vCPU-minutes."]}}